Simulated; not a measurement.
{"formula": "Na8GeAs4", "space_group": "Fd-3m", "property": "point defect", "of": {"defect": "interstitial As"}, "method": {"name": "r²SCAN supercell at one k-point, searched from several starting structures in PBEsol, corrected for its size, and set against HSE06's band edges", "program": "VASP 6.6.1, with our DFT code for the band edges and the permittivity, and pydefect 0.10.1 for the correction"}, "notes": ["Charges from +1 to −3 were calculated, in a supercell of 52 atoms whose images lie 9.7 Å apart. There, at one mean-value k-point, away from Γ, VASP relaxed 19 defect structures with PBEsol, and then, with r²SCAN, the best at each charge that the defect held. A relaxation stops, often at its first step in the second functional, once it is predicted to gain under 4 meV more in the first or 8 meV in the second, and that gain is counted. One that runs out of steps may have up to 50 meV left. The size correction (after Kumagai and Oba) uses a static permittivity of 10.3, from our DFT code's perturbation theory with r²SCAN. That functional gives this crystal a direct gap of only 0.44 eV, so the permittivity is a rough one, from a coarse k-mesh that avoids the points of high symmetry.", "Each charge's spin was chosen at a k-point that splits degenerate levels, and in PBEsol unless another came close there, so a higher one may be the true one. Only its likeliest places were calculated, so a lower one may have been missed. Only the nearest neighbours are listed, so longer bonds may be left out."], "caution": "Some of these results are doubtful; see the notes after them.", "values": {"host_band_gap_eV": 0.71, "stable_charges": null, "transition_levels": [{"charges": "+1/0", "above_valence_band_eV": 0.57, "below_conduction_band_eV": 0.14}], "formation_energy_with_fermi_level_at_valence_band_top_eV": {"+1": 0.55, "0": 1.12, "-1": 1.97}, "formation_energy_with_fermi_level_in_mid_gap_eV": 0.9, "growth_for_these_energies": {"favours_the_defect": "most", "chemical_potentials_from_elements_at_0_K_eV": {"As": -0.35}, "in_equilibrium_with": ["solid Na₅GeAs₃ from the Materials Project", "solid NaAs from the Materials Project"]}, "opposite_growth": {"chemical_potentials_from_elements_at_0_K_eV": {"As": -0.92}, "in_equilibrium_with": ["elemental Ge", "solid Na₃As from the Materials Project"], "adds_to_formation_energy_eV": 0.57}, "unpaired_electrons": {"+1": 0, "0": 1}}, "structure": {"origin_choice": 2, "cell": {"a": 13.732}, "sites": [["Na", "16c", 0, 0, 0], ["Na", "48f", 0.3986, 0.125, 0.125], ["Ge", "8a", 0.125, 0.125, 0.125], ["As", "32e", 0.2304, 0.2304, 0.2304]], "relaxed_in": "r²SCAN", "starting_structure": "a guess, made by putting other elements into another crystal's structure, and relaxing or resizing it with learned potentials"}, "ground_state": {"method": "r²SCAN", "program": "our DFT code", "energy_above_hull_meV_per_atom": 0, "magnetic_order": "none"}, "notes_on_the_results": {"notes": ["Aligned by the mean electrostatic potential, HSE06's valence-band top lies 0.22 eV below r²SCAN's, and its conduction-band bottom 0.08 eV above r²SCAN's, whose gap is 0.40 eV with the supercell's settings. Unless it is said below, a deep level stays put while those edges move, so its depth changes by that edge's shift.", "No negative state was found to be stable in the gap (though the crossing (0/−1) lies only 0.15 eV inside the conduction band).", "At a charge of 0, with one unpaired electron and 78% of the atoms' spin on two As, it has 1 As at 2.46 Å and 2 Na at 2.82 to 2.99 Å. At a charge of +1, it has 2 As at 2.47 to 2.71 Å and 3 Na at 2.69 to 2.99 Å, and one Na atom has moved 1.6 Å away from it.", "At a charge of −1 it or the atoms near it can rearrange, but the best such structure that was found misses being stable by 0.15 eV where it comes nearest: it has 1 As at 2.54 Å and 3 Na at 2.75 to 2.86 Å.", "From its element at 0 K, whatever else that would form, it costs 0.35 eV less.", "A separate search, for the crystal's doping limits, found this defect lower, with a formation energy at the valence-band top of −0.06 eV at a charge of +3 and 0.11 eV at +2. So which charges are stable isn't settled, nor is any level or energy that this undercuts.", "These numbers aren't settled, and are only for information. The charges that came out stable are +1 and 0.", "With the Fermi level at the valence-band top, the formation energy is 3.59 eV at a charge of −2 and 5.42 eV at −3. By these runs those charges are never stable, and in a larger cell the defect may not keep them.", "The remaining notes are on the crystal's structure and ground state.", "In r²SCAN, a gap as narrow as this crystal's is often half the real one, or less."], "on_the_method": {"known_error": "This sort of defect wasn't checked systematically, but donors' levels deeper than 0.1 eV were 0.4 eV from measured ones on average, and anion vacancies' 0.6 eV; formation energies were 0.5 eV off for Schottky and Frenkel pairs, nearly all in halides, and a like calculation of neutral oxygen vacancies was 0.8 eV off."}}, "run_times": {"this_property": ["Our DFT code, r²SCAN single point (26 atoms, 16 k-points): 12 s on 4 vCPUs (Intel Xeon).", "Our DFT code, HSE06 single point with band energies (26 atoms, 3×3×3 k-mesh, bands at 1 k-point): 44 s on 32 vCPUs (AMD EPYC).", "Our DFT code, r²SCAN single point with band energies (26 atoms, 3×3×3 k-mesh, bands at 4 k-points): 25 s on 4 vCPUs (Intel Xeon).", "Our DFT code, r²SCAN DFPT permittivity and Born charges with their ground state (26 atoms, 16 k-points): 5.1 min on 16 vCPUs (AMD EPYC).", "Our DFT code, r²SCAN DFPT Γ-point phonons with their ground state (26 atoms, 16 k-points): 27 min on 16 vCPUs (Intel Xeon).", "pydefect, finite-size charge corrections, 27 runs: 2 to 3 s each on 4 vCPUs (AMD EPYC), summing to 59 s.", "Its runs, timed or not, include those on the perfect crystal, and any on an element, but not those behind its hull of competing phases."]}}